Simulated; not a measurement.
{"formula": "YPtAl2", "space_group": "Cmcm", "property": "surface energy and work function", "of": {"face": "(1 0 0)", "termination": "YPtAl2, with YPtAl2 at 2.11 Å beneath it as cut"}, "method": {"name": "r²SCAN on a slab", "program": "dft", "known_error": "In our r²SCAN tests, work functions were 0.2 eV too low on average and up to 0.7 (37 faces of 16 crystals), and five elements' mean surface energies within 21% of measurement; compounds' are untested."}, "notes": ["The surface stress is rough: in our test on one face of a metal, it went from 0.8 to 1.9 N/m with the mesh and the thickness.", "The cut breaks 22.2 Y–Al (3.11 to 3.38 Å), 11.1 Pt–Al (2.60 Å), 5.6 Al–Al (3.06 Å) and 5.6 Y–Pt (3.10 Å) bonds per nm², for the two new faces together.", "The slab is bare and stoichiometric. A learned potential (PET-OMat) chose its cut and starting positions, from which r²SCAN relaxed it. A reconstruction may have been missed, and no other thickness was tried.", "The values leave out spin–orbit coupling."], "structure": {"cell": {"a": 4.228, "b": 10.358, "c": 6.949}, "sites": [["Y", "4c", 0, 0.0683, 0.25], ["Pt", "4c", 0, 0.7874, 0.25], ["Al", "8f", 0, 0.3506, 0.0544]], "relaxed_in": "r²SCAN", "starting_structure": "a calculated one from the Alexandria database", "slab": {"atoms": 40, "thickness_A": 10.6, "surface_cell": {"a": 6.95, "b": 10.36, "gamma": 90.0}}}, "values": {"surface_energy_J_per_m2": 1.7, "work_function_eV": 4.18, "tensile_surface_stress_averaged_over_directions_N_per_m": 2.2, "outer_atoms_move_out_from_slab_middle_A": {"Al": 0.0, "Pt": -0.09, "Y": -0.04}}, "ground_state": {"method": "r²SCAN", "program": "dft", "energy_above_hull_meV_per_atom": 0, "magnetic_order": "none"}, "run_times": {"this_property": ["The learned potential PET-OMat, first guess at the structure, which DFT may not use (8 atoms): 9 s on 4 vCPUs (Intel Xeon).", "The learned potential PET-OMat, screening and relaxations of candidate slabs, 3 runs (at most 112 atoms): from 22 s (1 face) to 1.7 min (14 faces) on 16 vCPUs, summing to 2.5 min.", "r²SCAN relaxation in a fixed cell, 3 runs (cell with vacuum): from 18 s (16 atoms, 81 k-points, 4 steps) to 69 s (24 atoms, 54 k-points, 6 steps) on 16 vCPUs, summing to 2.0 min.", "r²SCAN single point, 6 runs: from 14 s (8 atoms, 1,690 k-points) to 85 s (40 atoms, 48 k-points, cell with vacuum) on 16 vCPUs, summing to 3.7 min.", "Together these used 2.2 vCPU-hours.", "These runs were for 3 cuts of its faces together."]}}